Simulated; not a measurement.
{"formula": "NH4Ge3O4(BO4)", "space_group": "P-1", "property": "relaxed structure and formation energy", "method": {"name": "r²SCAN", "program": "dft", "known_error": "On oxides and halides in our tests, it missed measured formation enthalpies by 0.07 eV per atom and volumes by 1% on average. Its competing phases and elements may have used any of our builds. Put on one zero, their energies agreed within 0.13 meV per atom in nine of ten, but about one magnetic run in fifty ended in another state."}, "notes": ["The hull is built from a list of measured and predicted phases of these elements, in the same method. Most of those were relaxed by a learned potential and then loosely by DFT, which in a few left the potential's cell as it was.", "The formation energy leaves out zero-point energy, which matters with so much hydrogen, and in our tests those of compounds rich in N–H bonds lay 0.06 to 0.19 eV per atom below their measured enthalpies.", "A label such as H1 counts that element's sites, in the structure's order.", "Our list of phases has no other structure of this formula, so none was compared.", "The gap in r²SCAN is typically 20 to 30% too narrow, by our tests."], "values": {"formation_energy_eV_per_atom": -1.52, "energy_above_hull_meV_per_atom": 7, "cohesive_energy_eV_per_atom": 4.74, "band_gap_eV": 4.05, "gap_is_direct": false, "least_direct_gap_eV": 4.08, "density_g_per_cm3": 3.44, "volume_Å3_per_atom": 10.65, "magnetic_order": "none", "dimensions_of_bonding": 3, "is_polar": false, "nearest_neighbours_Å": {"N–H": 1.02, "B–O": 1.46, "Ge–O": 1.73}, "neighbours": {"N": "4 H (1 at 1.02 and 3 at 1.03 Å)", "H1, H2 and H3": "1 N at 1.03 Å, facing 1 O at 1.87 to 1.95 Å (N–H···O 170 to 172°)", "H4": "1 N at 1.02 Å, facing 1 O at 2.39 Å (N–H···O 159°)", "Ge1, Ge2 and Ge3": "4 O at 1.73 to 1.77 Å [GeO₄ tetrahedron, angles 103 to 118°]", "B": "4 O (1 at 1.46, 2 at 1.48 and 1 at 1.49 Å)", "O1, O2, O3 and O7": "2 Ge at 1.74 to 1.77 Å (124 to 129° apart)", "O4, O5, O6 and O8": "1 B at 1.46 to 1.49 Å and 1 Ge at 1.73 to 1.75 Å (B–O–Ge 116 to 127°)"}, "shortest_distances_of_other_pairs_Å": {"Ge–Ge": 3.11}, "lowest_mixture_of_other_formulas": [{"formula": "GeO2", "space_group": "P4_2/mnm", "share_of_atoms": 0.529, "formation_energy_eV_per_atom": -1.818, "structure_is_from": "the Materials Project"}, {"formula": "NH4B3O5", "space_group": "C2/c", "share_of_atoms": 0.176, "formation_energy_eV_per_atom": -1.757, "structure_is_from": "the Materials Project"}, {"formula": "(NH4)2B4O5(OH)4·2H2O", "space_group": "P2_1", "share_of_atoms": 0.149, "formation_energy_eV_per_atom": -1.372}, {"formula": "NH3", "space_group": "P2_13", "share_of_atoms": 0.145, "formation_energy_eV_per_atom": -0.34, "structure_is_from": "the Materials Project"}], "energy_above_that_mixture_meV_per_atom": 7}, "structure": {"cell": {"a": 7.08, "b": 7.409, "c": 7.672, "alpha": 101.88, "beta": 103.1, "gamma": 105.56}, "sites": [["N", "2i", 0.1933, 0.3372, 0.3302], ["H", "2i", 0.036, 0.2681, 0.289], ["H", "2i", 0.2482, 0.3138, 0.2174], ["H", "2i", 0.2251, 0.4848, 0.3892], ["H", "2i", 0.2605, 0.2769, 0.4246], ["Ge", "2i", 0.2251, 0.215, 0.8007], ["Ge", "2i", 0.2478, 0.8446, 0.2657], ["Ge", "2i", 0.3415, 0.6668, 0.897], ["B", "2i", 0.3426, 0.8977, 0.6442], ["O", "2i", 0.019, 0.8942, 0.1845], ["O", "2i", 0.2418, 0.4327, 0.7372], ["O", "2i", 0.2476, 0.6503, 0.0874], ["O", "2i", 0.2504, 0.8178, 0.7798], ["O", "2i", 0.2547, 0.7523, 0.458], ["O", "2i", 0.2891, 0.0746, 0.629], ["O", "2i", 0.3897, 0.2765, 0.0294], ["O", "2i", 0.4361, 0.0604, 0.2916]], "relaxed_in": "r²SCAN", "before_relaxation": {"source": "a measured one from the Crystallography Open Database", "space_group": "P-1", "cell": {"a": 7.043, "b": 7.379, "c": 7.59, "alpha": 101.98, "beta": 103.66, "gamma": 105.13}, "sites": [["N", "2i", 0.1975, 0.3352, 0.3289], ["H", "2i", 0.065, 0.286, 0.309], ["H", "2i", 0.22, 0.317, 0.247], ["H", "2i", 0.252, 0.471, 0.406], ["H", "2i", 0.281, 0.283, 0.388], ["Ge", "2i", 0.2263, 0.2163, 0.7996], ["Ge", "2i", 0.246, 0.8424, 0.2638], ["Ge", "2i", 0.3394, 0.6647, 0.8961], ["B", "2i", 0.3447, 0.8964, 0.6497], ["O", "2i", 0.0148, 0.8906, 0.1844], ["O", "2i", 0.2416, 0.4335, 0.7364], ["O", "2i", 0.2427, 0.6486, 0.0834], ["O", "2i", 0.2529, 0.8172, 0.7802], ["O", "2i", 0.2601, 0.7533, 0.4575], ["O", "2i", 0.2894, 0.0742, 0.6288], ["O", "2i", 0.3941, 0.2801, 0.0272], ["O", "2i", 0.4311, 0.0565, 0.2857]]}}, "measured": ["Measured at an unlisted temperature: a = 7.043 Å, b = 7.379 Å, c = 7.590 Å, α = 101.98°, β = 103.66° and γ = 105.13° (Xiong et al., Inorganic Chemistry, 2006; COD 4332854). The relaxed volume is 2.1% larger. In the measured cell, the relaxed fractional coordinates put every atom but H within 0.05 Å of its measured place, and every H within 0.35 Å. A measured place of H is often rough, above all where it was found with X-rays, which hardly see H and put it too near the atom that it is bonded to."], "notes_on_the_results": {"notes": ["DFT reaches this structure both by itself and after a learned potential has taken the relaxation's first steps. No distortion of lower symmetry was looked for, except any that an order of spins or orbitals brings, so the crystal may be unstable against one.", "Through their 4 O, Ge1 and Ge3 each share corners with 3 Ge (Ge–O–Ge 124 to 129°) and 1 B. Through its 4 O, Ge2 shares corners with 2 Ge (Ge–O–Ge 128 to 129°) and 2 B. Through its 4 O, B shares corners with 4 Ge. That count leaves out N.", "The formation energy is relative to N₂ molecules, H₂ molecules, diamond Ge, α-rhombohedral B and O₂ molecules.", "The relaxed crystal is itself among the listed phases, one from the Materials Project, and the Materials Project or the COD lists a sample in its space group.", "No moments survive from a start with parallel spins.", "The band gap is indirect, from the zone-boundary point k = (0.5, 0, 0) to Γ. The least direct gap lies at Γ. Here k is in the reciprocal axes of the conventional cell."]}, "run_times": {"relaxation_and_ground_state": ["The learned potential PET-MAD, first guess at the structure, which DFT may not use (34 atoms): 23 s on 4 vCPUs (AMD EPYC).", "r²SCAN single point, 2 runs (34 atoms, 36 k-points, spin-polarised): 15 s each on 16 vCPUs (AMD EPYC).", "r²SCAN relaxation, 4 runs (34 atoms): from 11 s (3×3×3 k-mesh, 5 steps) to 26 s (120 k-points, 2 steps) on 16 vCPUs (AMD EPYC), summing to 73 s.", "r²SCAN single point with band energies, 2 runs (34 atoms, 36 k-points): 9 s (bands at 23 k-points) and 22 s (bands at 139 k-points) on 16 vCPUs (AMD EPYC).", "Together these used 37 vCPU-minutes."]}}